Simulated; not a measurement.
{"molecule": "SbH2(OiPr)", "what": "The cross section and rate for the ionisation of dihydrido(isopropoxo)antimony by electrons, with its polarisability, in the gas", "formula": "C3H9OSb", "ligands": {"OiPr": "isopropoxo"}, "about": "Each species is calculated as one molecule in vacuum, in its lowest form found. Molecules are chosen to fill series, and some have never been made.", "series": ["The ions of MH2(OiPr), in the gas", "The ions of Sb(OiPr)X2, in the gas", "The ions of SbH2X, in the gas", "The ions of SbH₃₋ₙ(OiPr)ₙ, in the gas"], "method": {"structure": "The lowest form found of the neutral, a singlet, from starts that the learned potential OrbMol-v2 proposed. It was relaxed in ωB97X-D3(BJ), in PySCF.", "cross_section": "The binary-encounter-Bethe (BEB) model of Kim and Rudd (Phys. Rev. A 50, 3954), a formula with no fitted constant, on the binding and kinetic energies of Hartree–Fock orbitals from PySCF 2.15.1. Those are in def2-TZVP. The level with the largest share (87%) of the orbital that ωB97X-D3(BJ)'s ion lacks is moved to ωB97M-V's vertical ionisation energy, as is any that lies above that, and the others keep Hartree–Fock's energies, which are often too deep. The rates depend strongly on those levels, so they're rougher than the peak. It's the total over all the ions that a collision gives, but leaves out excitation followed by autoionisation. Orbitals of like energies are listed together. Atoms beyond Ne have that basis uncontracted, and SBKJC core potentials, after Huo and Kim (Chem. Phys. Lett. 319, 576). Ionisation from those cores is left out.", "on_G₀W₀'s_levels": "The same sum, on ωB97X-D3(BJ)'s orbitals in that basis, with their binding energies from PySCF's G₀W₀ (density-fitted, by analytic continuation), and with no level moved. Each estimates a band of the photoelectron spectrum, without spin–orbit coupling, though beyond about 20 eV a real band often breaks up into satellites. Levels that DFT puts deeper than 40 eV only keep DFT's energies, and are marked so. A level's make-up is Löwdin's, in the free atoms' orbitals.", "dipole_and_polarisability": "ωB97M-V without its VV10 term, in PySCF, with all electrons in x2c-TZVPPall and diffuse functions. The polarisability is the electronic part alone, from the dipole in small static fields."}, "checks_against_measurements": ["On 13 measured peak cross sections of main-group molecules (etchants, CO2 and halides of Si, Ga, Ge and Sn), BEB on Hartree–Fock's levels is off by a mean of 1.54 Å² (20.6%), and it misses the limits that were set beforehand (20% in values, 50% in their differences, and 85% of those with the right sign). Its mean signed error is -9.8%, and its largest is 3.71 Å². Its differences between related molecules are 38% off, and 10 of the 11 that are clearly not zero have the right sign. On those 13, BEB on G₀W₀'s levels is off by 22.7%, and misses the limits too. On 7 more (alcohols, oxides of nitrogen and C2H2), which are too few to judge, the two are off by 12.5% and 20.6%, or 16.1% and 19.5% with a rough value for SiMe4.", "The rates, and the cross sections away from the peak, aren't checked.", "On 240 measured photoelectron bands up to 20 eV, of 50 small closed-shell molecules with no metal (matched in order), G₀W₀ is off by a mean of 0.24 eV (1.6%) and at most 1.0 eV, which passes the limit of 3% that was set beforehand. On 58 measured first bands of closed shells, many with heavy atoms, G₀W₀ is off by a mean of 0.15 eV (1.3%) and at most 0.5 eV, which passes the limit of 3% that was set beforehand. Radicals' aren't checked.", "On 16 measured polarisabilities (of hydrides, halides, three metallocenes and OsO4), ωB97M-V is off by a mean of 0.31 Å³ (3.6%), which passes the limit of 6% that was set beforehand, as do its trends. It had no case like this one, so this counts as unchecked."], "vertical_ionisation_energy_eV": {"ωB97M-V": 9.69, "PBE0-D3(BJ)": 9.43, "r²SCAN-D4": 9.26, "B2GP-PLYP-D3(BJ)": 9.82, "CCSD(T)": 9.86}, "Hartree–Fock_orbitals_[binding_eV,kinetic_eV,electrons]": [[9.9, 14.4, 2], [11.4, 45.3, 2, "moved to the ionisation energy"], [12.0, 43.7, 2], [12.8, 22.5, 2], [13.7, 34.0, 2], [14.0, 33.0, 2], [14.4, 37.5, 2], [14.5, 27.3, 2], [16.1, 33.8, 2], [16.5, 32.7, 2], [17.1, 27.8, 2], [20.3, 21.1, 2], [21.6, 35.9, 2], [25.3, 35.0, 2], [28.1, 39.8, 2], [35.9, 67.1, 2], [305.7, 436.0, 6], [558.8, 794.5, 2]], "BEB_cross_section_Å²": {"10 eV": 0.0629, "12 eV": 0.717, "15 eV": 2.19, "20 eV": 5.43, "30 eV": 10.1, "50 eV": 13.9, "70 eV": 14.6, "100 eV": 14.1, "200 eV": 11.1, "500 eV": 6.43, "1000 eV": 3.88}, "its_peak": {"eV": 72, "Å²": 14.6}, "BEB_rate_coefficient_for_Maxwellian_electrons_m³_per_s": {"kT = 2 eV": {"value": 3.8e-16, "with_the_methods'_highest_and_lowest_ionisation_energies": [3.7e-16, 4.2e-16]}, "kT = 3 eV": {"value": 3.1e-15, "with_the_methods'_highest_and_lowest_ionisation_energies": [3e-15, 3.2e-15]}, "kT = 5 eV": {"value": 2e-14, "with_the_methods'_highest_and_lowest_ionisation_energies": [2e-14, 2e-14]}, "kT = 10 eV": {"value": 1e-13, "with_the_methods'_highest_and_lowest_ionisation_energies": [1e-13, 1e-13]}}, "on_G₀W₀'s_levels": {"G₀W₀_levels_[binding_eV,kinetic_eV,electrons,make-up]": [[9.8, 16.4, 2, "58% Sb 5p"], [10.1, 52.1, 2, "62% O 2p"], [10.9, 47.9, 2, "49% O 2p, 23% H 1s"], [12.2, 22.1, 2, "45% H 1s, 26% Sb 5p"], [12.8, 33.7, 2, "52% C 2p, 33% H 1s"], [13.2, 31.6, 2, "36% H 1s, 34% C 2p"], [13.3, 36.0, 2, "43% C 2p, 25% H 1s"], [13.8, 27.8, 2, "59% C 2p, 37% H 1s"], [14.8, 32.6, 2, "56% C 2p"], [15.4, 32.0, 2, "57% C 2p, 21% H 1s"], [15.9, 29.0, 2, "43% C 2p, 24% H 1s"], [18.6, 28.9, 2, "29% H 1s, 25% C 2p"], [19.3, 28.1, 2, "32% Sb 5s, 23% H 1s"], [22.4, 35.9, 2, "48% C 2s, 32% H 1s"], [24.4, 41.0, 2, "51% C 2s, 21% H 1s"], [30.2, 66.5, 2, "62% O 2s"], [279.7, 435.5, 6, "99% C 1s", "DFT's"], [522.5, 793.9, 2, "100% O 1s", "DFT's"]], "BEB_cross_section_Å²": {"10 eV": 0.0298, "12 eV": 0.705, "15 eV": 2.52, "20 eV": 6.22, "30 eV": 11.4, "50 eV": 15.3, "70 eV": 16.0, "100 eV": 15.3, "200 eV": 12.0, "500 eV": 6.93, "1000 eV": 4.18}, "its_peak": {"eV": 70, "Å²": 16.0}, "BEB_rate_coefficient_for_Maxwellian_electrons_m³_per_s": {"kT = 2 eV": 4.1e-16, "kT = 3 eV": 3.4e-15, "kT = 5 eV": 2.2e-14, "kT = 10 eV": 1.1e-13}, "agreement": "Its first level, at 9.84 eV, is 1% above ωB97M-V's vertical ionisation energy without its spin–orbit shift. Its peak is 9% above that on Hartree–Fock's levels, and its rate at kT = 3 eV is 11% above theirs."}, "in_ωB97M-V": {"dipole_moment_D": 1.01, "mean_polarisability_Å³": 12.7}, "atoms_in_ωB97X-D3(BJ)_Å": "Sb 0.000 0.000 0.000; H 1.401 0.989 0.047; H -0.977 1.354 0.397; C 1.193 1.583 -3.104; C -0.234 1.334 -2.627; C -1.226 1.270 -3.781; O -0.310 0.091 -1.924; H 1.268 2.545 -3.635; H 1.894 1.608 -2.255; H 1.506 0.779 -3.788; H -0.534 2.157 -1.948; H -0.961 0.444 -4.460; H -1.222 2.210 -4.355; H -2.245 1.093 -3.404", "run_times": ["ωB97X-D3(BJ) relaxations of a neutral species, with its vibrations, and its single points in four functionals and with spin–orbit coupling, and its ions at that structure, its Hartree–Fock orbitals and its dipole in small fields, in PySCF (14 atoms): 390 s on 8 vCPUs (Intel Xeon).", "ωB97X-D3(BJ) single points of a neutral and its cation, with the neutral's Hartree–Fock orbitals and G0W0 levels, in PySCF (14 atoms): 85 s on 4 vCPUs (Intel Xeon)."]}